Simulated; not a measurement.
{"formula": "AuGeAs", "space_group": "C2", "property": "point defect", "of": {"defect": "As vacancy"}, "method": {"name": "DD-RSH-CAM supercell at one k-point, with the atoms held where r²SCAN left them after a search in PBEsol, and corrected for its size", "program": "VASP 6.6.1, with our DFT code for the band gap and the permittivities, and pydefect 0.10.1 for the correction", "known_error": "Seven anion vacancies' levels were 0.2 eV from measured ones on average."}, "notes": ["Charges from +3 to +1 were calculated, in a supercell of 48 atoms whose images lie 9.8 Å apart. There, at one mean-value k-point, away from Γ, VASP relaxed eight defect structures with PBEsol, and then, with r²SCAN, the best at each charge that the defect held. A relaxation stops, often at its first step in the second functional, once it is predicted to gain under 4 meV more in the first or 8 meV in the second, and that gain is counted. One that runs out of steps may have up to 50 meV left. The size correction (after Kumagai and Oba) uses a static permittivity of 16 to 35 by axis.", "Only the nearest neighbours are listed, so longer bonds may be left out.", "A shallow level's depth isn't the hybrid's own, since the model takes its mass and permittivity from the study in r²SCAN."], "caution": "Some of these results are doubtful; see the notes after them.", "structure": {"cell": {"a": 7.51, "b": 6.267, "c": 6.338, "beta": 118.85}, "sites": [["Au", "4c", 0.2486, 0, 0.2468], ["Ge", "4c", 0.1858, 0.3693, 0.0791], ["As", "4c", 0.1853, 0.1255, 0.5851]], "relaxed_in": "r²SCAN", "starting_structure": "a calculated one from the Materials Project"}, "values": {"host_band_gap_eV": 0.26, "stable_charges": [1, 0], "further_charges_may_be_stable": true, "transition_levels": [{"charges": "+1/0", "above_valence_band_eV": 0.26, "below_conduction_band_eV": 0.0, "kind": "shallow donor"}]}, "ground_state": {"method": "r²SCAN", "program": "our DFT code", "energy_above_hull_meV_per_atom": 36, "magnetic_order": "none"}, "notes_on_the_results": {"notes": ["VASP then ran DD-RSH-CAM on one of the defect's structures and on the perfect cell, with the atoms held. Those are the states that were stable in r²SCAN or might become so, and the hybrid hasn't tested any other charge. The valence-band top is the perfect cell's highest level, moved by r²SCAN's step from its k-point to the true top, and the gap of 0.3 eV is DD-RSH-CAM's by our DFT code. These values leave out spin–orbit coupling, which hardly changes the ground state's gap. DD-RSH-CAM's share of exact exchange falls from 100% at short range to 4% at long range, which is the inverse of the crystal's electronic permittivity, and is half way between at 0.4 Å. Where a band edge is made of d levels whose shell isn't full, DD-RSH-CAM's gap can be far too wide: by 1 to 3 eV in the monoxides from MnO to NiO (Liu et al., 2020, J. Phys.: Condens. Matter 32, 015502). In our tests it is 0.7 eV too wide in TiO₂, whose shell is empty, and in LiCoO₂, whose cobalt has no moment, it is 6.5 eV where HSE06 gives 4.2.", "As the Fermi level rises through the gap, the defect's charge goes from +1 to 0. (+1/0) is shallow: no supercell had that charge, and a hydrogen-like model with a calculated band mass of 0.16 free-electron masses binds it by under 0.01 eV. No negative state was found to be stable in the gap.", "Counting from the valence-band top, the study from r²SCAN's energies, in HSE06's gap of 0.5 eV, has (+1/0) shallow, under 0.01 eV from the conduction-band bottom by a hydrogen-like model.", "At a charge of +1, one As atom nearby moves 1.0 Å, to lie between two empty sites, and then has 2 Ge at 2.59 to 2.74 Å and 3 Au at 2.72 to 3.04 Å.", "No run was made at a charge of 0, so a deeper state there isn't ruled out. No run was made at a negative charge, since the search stops where PBEsol shows no level of the defect's own for more electrons, so such a state isn't ruled out.", "The remaining notes are on the crystal's structure and ground state.", "The crystal lies 36 meV per atom above another structure of this formula, one from our own calculations in space group Cc.", "In r²SCAN, a gap as narrow as this crystal's is often half the real one, or less."]}, "run_times": {"this_property": ["Our DFT code, r²SCAN DFPT permittivity and Born charges with their ground state (6 atoms, 300 k-points, 1,690-point k-mesh for the density and further k-points of its own for the field's response): 3.1 min on 16 vCPUs (AMD EPYC).", "Our DFT code, RPA@r²SCAN dielectric matrix at one q-point with its ground state (6 atoms, 4 k-points, 1,173 empty bands, 150 eV screening cutoff): 21 s on 16 vCPUs (AMD EPYC).", "Our DFT code, DD-RSH-CAM single point (6 atoms, 147 k-points): 2.2 min on 16 vCPUs (AMD EPYC).", "Our DFT code, DD-RSH-CAM's screened stand-in single point with band energies, 4 runs (6 atoms, 147 k-points): from 2.8 min (bands at 9 k-points) to 4.1 min (bands at 17 k-points) on 16 vCPUs (AMD EPYC), summing to 14 min.", "Our DFT code, r²SCAN single point (6 atoms, 75 k-points): 8 s on 4 vCPUs (AMD EPYC).", "Our DFT code, HSE06 single point with band energies, 4 runs (6 atoms, 147 k-points): from 3.0 min (bands at 9 k-points) to 5.5 min (bands at 17 k-points) on 16 vCPUs (AMD EPYC), summing to 18 min.", "Our DFT code, r²SCAN single point with band energies (6 atoms, 144 k-points, bands at 4 k-points): 12 s on 4 vCPUs (AMD EPYC).", "Our DFT code, r²SCAN DFPT Γ-point phonons, permittivity and Born charges with their ground state (6 atoms, 300 k-points, 1,690-point k-mesh for the density and further k-points of its own for the field's response): 3.8 min on 16 vCPUs (AMD EPYC).", "pydefect, finite-size charge corrections, 10 runs: 2 to 3 s each on 4 vCPUs, summing to 22 s.", "Its runs, timed or not, include those on the perfect crystal, and the semilocal search for the defect's structures."]}}